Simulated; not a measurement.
{"formula": "NbSe2Cl2", "space_group": "P-1", "property": "point defect", "of": {"defect": "interstitial H"}, "method": {"name": "DD-RSH-CAM supercell at one k-point, with the atoms held where r²SCAN+rVV10 left them after a search in PBEsol, and corrected for its size", "program": "VASP 6.6.1, with our DFT code for the band gap and the permittivities, and pydefect 0.10.1 for the correction", "known_error": "Hydrogen's levels were 0.13 eV from measured ones on average in eight semiconductors."}, "notes": ["Charges from +1 to −1 were calculated, in a supercell of 50 atoms whose images lie 10.3 Å apart. There, at one mean-value k-point, away from Γ, VASP relaxed 17 defect structures with PBEsol, and then, with r²SCAN+rVV10, the best at each charge that the defect held. A relaxation stops, often at its first step in the second functional, once it is predicted to gain under 4 meV more in the first or 8 meV in the second, and that gain is counted. One that runs out of steps may have up to 50 meV left. The size correction (after Kumagai and Oba) uses a static permittivity of 4.8 to 8.5 by axis.", "VASP then ran DD-RSH-CAM on three of the defect's structures and on the perfect cell, with the atoms held. Those are the states that were stable in r²SCAN or might become so, and the hybrid hasn't tested any other charge. The valence-band top is the perfect cell's highest level, moved by r²SCAN's step from its k-point to the true top, and the gap of 2.4 eV is DD-RSH-CAM's by our DFT code. DD-RSH-CAM's share of exact exchange falls from 100% at short range to 18% at long range, which is the inverse of the crystal's electronic permittivity, and is half way between at 0.4 Å. Where a band edge is made of d levels whose shell isn't full, DD-RSH-CAM's gap can be far too wide: by 1 to 3 eV in the monoxides from MnO to NiO (Liu et al., 2020, J. Phys.: Condens. Matter 32, 015502). In our tests it is 0.7 eV too wide in TiO₂, whose shell is empty, and in LiCoO₂, whose cobalt has no moment, it is 6.5 eV where HSE06 gives 4.2.", "Only its likeliest places were calculated, so a lower one may have been missed. Only the nearest neighbours are listed, so longer bonds may be left out.", "The remaining notes are on the crystal's structure and ground state.", "The gap in r²SCAN+rVV10 is typically 20 to 30% too narrow, by our tests."], "structure": {"cell": {"a": 6.346, "b": 6.54, "c": 7.294, "alpha": 66.94, "beta": 68.6, "gamma": 60.99}, "sites": [["Nb", "2i", 0.128, 0.2427, -0.0001], ["Se", "2i", 0.0837, 0.6048, 0.6672], ["Se", "2i", 0.2684, 0.4539, 0.1455], ["Cl", "2i", 0.1594, 0.9871, 0.7836], ["Cl", "2i", 0.4229, 0.8534, 0.2175]], "relaxed_in": "r²SCAN+rVV10", "starting_structure": "a measured one from the Crystallography Open Database"}, "values": {"host_band_gap_eV": 2.39, "stable_charges": [1, 0, -1], "transition_levels": [{"charges": "+1/0", "above_valence_band_eV": 0.83, "below_conduction_band_eV": 1.56}, {"charges": "0/-1", "above_valence_band_eV": 1.11, "below_conduction_band_eV": 1.28}]}, "ground_state": {"method": "r²SCAN+rVV10", "program": "our DFT code", "energy_above_hull_meV_per_atom": 0, "magnetic_order": "none"}, "notes_on_the_results": {"notes": ["As the Fermi level rises through the gap, the defect's charge goes from +1 to 0, then −1. (+1/0) lies 0.83 eV above the valence-band top and 1.56 eV below the conduction-band bottom. (0/−1) lies 1.11 eV above the valence-band top and 1.28 eV below the conduction-band bottom.", "Counting from the valence-band top, the study from r²SCAN+rVV10's energies, in HSE06's gap of 1.9 eV, has (+1/0) at 0.23 eV; (0/−1) at 0.83 eV. That puts (+1/0) 1.65 eV and (0/−1) 1.05 eV below HSE06's conduction-band bottom.", "At a charge of +1, it has 1 Cl at 1.36 Å. At a charge of 0, with one unpaired electron and 83% of the atoms' spin on two Nb, it has 1 Se at 1.52 Å. At a charge of −1, it has 1 Se at 1.47 Å."]}, "run_times": {"this_property": ["Our DFT code, r²SCAN DFPT permittivity and Born charges with their ground state (10 atoms, 100 k-points, further k-points of its own for the field's response): 3.0 min on 4 vCPUs (Intel Xeon 6975P-C).", "Our DFT code, RPA@r²SCAN dielectric matrix at one q-point with its ground state (10 atoms, 4 k-points, 992 empty bands, 150 eV screening cutoff): 29 s on 16 vCPUs (AMD EPYC).", "Our DFT code, DD-RSH-CAM single point (10 atoms, 72 k-points): 4.0 min on 16 vCPUs (AMD EPYC).", "Our DFT code, DD-RSH-CAM's screened stand-in single point with band energies (10 atoms, 72 k-points, bands at 3 k-points): 5.5 min on 16 vCPUs (AMD EPYC).", "Our DFT code, r²SCAN single point, 2 runs (10 atoms): 7 s (48 k-points) and 22 s (180 k-points) on 4 vCPUs.", "Our DFT code, r²SCAN single point with band energies, 4 runs (10 atoms): from 10 s (100 k-points, bands at 4 k-points) to 38 s (48 k-points, bands at 190 k-points) on 4 vCPUs (Intel Xeon), summing to 90 s.", "Our DFT code, HSE06 single point with band energies (10 atoms, 72 k-points, bands at 3 k-points): 4.8 min on 16 vCPUs (Intel Xeon Platinum 8259CL).", "Our DFT code, r²SCAN DFPT Γ-point phonons, permittivity and Born charges with their ground state (10 atoms, 100 k-points, further k-points of its own for the field's response): 57 s on 16 vCPUs (AMD EPYC).", "pydefect, finite-size charge corrections, 19 runs: 2 to 3 s each on 4 vCPUs, summing to 40 s.", "Its runs, timed or not, include those on the perfect crystal, and the semilocal search for the defect's structures."]}}